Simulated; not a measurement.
{"formula": "SrAu2SiSe4", "space_group": "I222", "property": "effective masses", "method": {"name": "r²SCAN+rVV10 without spin–orbit coupling or phonons, as the bare bands' conductivity masses, averaged over each edge's carriers at 300 K", "program": "The DFT code and BoltzTraP2 26.3.1", "known_error": "In our tests against HSE06 with spin–orbit coupling, r²SCAN's mean masses were 8% off for the electrons of 12 semiconductors and 13% off for the holes of nine, which were mostly too light."}, "notes": ["A carrier's mass is the harmonic mean over directions.", "The distance to the next band is the least at one k-point, among the states within 0.1 eV of the edge.", "Spin–orbit coupling on its heavy atoms can change the masses markedly.", "Coordinates of k are in the reciprocal axes of the conventional cell."], "caution": "The crystal's structure or ground state is in some doubt; see the notes after the results.", "structure": {"cell": {"a": 6.576, "b": 7.699, "c": 8.185}, "sites": [["Sr", "2a", 0, 0, 0], ["Au", "4h", 0.5, 0.3099, 0], ["Si", "2d", 0, 0.5, 0], ["Se", "8k", 0.1938, 0.3285, 0.1693]], "relaxed_in": "r²SCAN+rVV10", "starting_structure": "a calculated one, made by putting other elements into a structure from the Materials Project or the Crystallography Open Database and relaxing it with the learned potential PET-OMat"}, "values": {"electron_mass_mₑ": 0.26, "electron_masses_by_direction_mₑ": {"along a": 0.21, "along c": 0.29, "along b": 0.31}, "electron_density_of_states_mass_mₑ": 0.26, "effective_density_of_conduction_states_at_300_K_per_cm3": 3.4e+18, "conduction_bottom_at": "Γ", "distance_to_the_next_conduction_band_eV": 1.65, "hole_mass_mₑ": 0.46, "hole_masses_by_direction_mₑ": {"along c": 0.27, "along b": 0.44, "along a": 1.9}, "hole_density_of_states_mass_mₑ": 0.63, "effective_density_of_valence_states_at_300_K_per_cm3": 1.3e+19, "valence_top_at": "zone-boundary point k = (0, 0, 1)", "distance_to_the_next_valence_band_eV": 0.9}, "ground_state": {"method": "r²SCAN+rVV10", "program": "dft", "energy_above_hull_meV_per_atom": 49, "magnetic_order": "none"}, "notes_on_the_results": {"notes": ["The remaining notes are on the crystal's structure and ground state.", "At its size, the gap in r²SCAN+rVV10 is typically 20 to 40% too narrow, by our tests, and can be under half the real one."]}, "run_times": {"this_property": ["r²SCAN+rVV10 single point with band energies (8 atoms, 108 k-points, bands at 51 k-points): 29 s on 4 vCPUs (AMD EPYC).", "r²SCAN+rVV10 single point with band energies, 5 runs (8 atoms, 108 k-points): from 13 s (bands at 107 k-points) to 26 s (bands at 250 k-points) on 16 vCPUs (AMD EPYC), summing to 95 s.", "BoltzTraP2, band interpolation and Boltzmann transport (8 atoms, 2 bands, 568 irreducible k-points): 22 s on 4 vCPUs (AMD EPYC).", "Together these used 29 vCPU-minutes."]}}